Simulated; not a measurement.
{"material": "amorphous SiO₂/largely crystalline HfO₂ with an oxide layer of 50% Ba and 50% In, at 3.6×10¹⁴ cations/cm²", "family": "thinner and thicker dipole layers between amorphous silica and largely crystalline hafnia", "design": {"dopant": "Ba", "codopant": "In", "share": 50, "cations": 4}, "added_cations_1e14_per_cm2": {"Ba": 1.81, "In": 1.81}, "method": "Learned potentials made this structure. NEP89 quenched the two films, and PET-MAD relaxed them, and then, with every mass set to 25 u, melted the middle of the stack at 5000 K, held it at 3200 K for 4.5 ps, cooled it to 1400 K in 9 ps and then to 100 K, and relaxed it. r²SCAN at 500 eV (PAW, Γ point, dipole correction) then relaxed it for up to 12 steps, towards 0.12 eV/Å. Atoms tagged 0 stayed where the potentials put them, and those tagged 2 moved as one body. The undoped stacks' and crystalline oxides' values were calculated beforehand in the DFT code, with the same PAW files. A threshold shift is the vacuum step of a blank, which is the same stack with a layer of HfO₂, less this stack's. The blank's layer has as many cations as this one. What HSE06 adds to the blank is taken from a blank with eight. No cell was tested for whether bonds still join the silica to the hafnia.", "check_against_measurements": "At this dose the method failed its check. With La, Al and Y, mean shifts from the blank were 0.165 V off, where predicting no shift gives 0.166, though the three came out in the measured order. From the stack with no layer, which wasn't the check's zero, they were 0.05 V off. The measured values were interpolated or scaled from other doses, and the other elements and quantities are unchecked at this one. No measured shift was compared for Ba. No measured shift was compared for In.", "limits": "There is no silicon channel, gate metal or fixed charge, and the layer was put at the interface by hand. The potentials have no explicit long-range electrostatics. PET-MAD's energies favour large dipoles more than r²SCAN's do, so it probably exaggerates differences between layers. The slab's free faces can set its gap. The melt's height is fixed by an assumed volume for each oxide, which the added thickness mostly repeats.", "note": "This is one small glass. Its step scatters from glass to glass by 0.6 to 1.2 V, depending on the layer, so only the mean of many is a prediction. A state's shares are as the DFT code divides it among the atoms, and another division would give other shares.", "zero_of_the_shifts": "The blank only adds HfO₂ to HfO₂, which should shift nothing, yet its vacuum step lies 0.21 ± 0.05 V from that of the stack with no layer, for an unknown cause. So the zero of these shifts is unsure by about that much, and those from the blank were mostly more negative than the measured ones.", "threshold_shift_of_all_cells_V": {"mean": -0.468, "standard_error": 0.082, "cells": 128, "mean_from_the_stack_with_no_layer": -0.255}, "r2SCAN": {"vacuum_step_hafnia_less_silica_eV": -2.141, "slab_gap_eV": 3.569, "highest_filled_state_shares": {"O": 0.96, "Si": 0.04, "Hf": 0.0, "In": 0.0, "Ba": 0.0}, "lowest_empty_state_shares": {"O": 0.53, "Si": 0.05, "Hf": 0.05, "In": 0.36, "Ba": 0.01}, "threshold_shift_V": 0.303, "largest_force_left_eV_per_angstrom": 0.188, "dopants": {"Ba": {"effective_coordination_number": 5.51, "oxygen_bond_angstrom": 2.695, "share_of_its_oxygens_on_Si": 0.55, "share_of_its_oxygens_on_Hf": 0.64}, "In": {"effective_coordination_number": 4.11, "oxygen_bond_angstrom": 2.089, "share_of_its_oxygens_on_Si": 0.75, "share_of_its_oxygens_on_Hf": 0.25}}, "Si_O_Si_bridges": 43, "oxygens_on_one_Si": 11, "O_O_bonds": 0}, "structure_from_the_learned_potentials": {"cell_angstrom": [10.5, 10.5, 28.0], "elements": "O Si Si O O Si Si O O Si O O O O O O Si Si O O O O O Si O O O O O Si O O Si Si Si O O O O O Si O Si O O Si O Si O O O O O O Si Si Si O Si O Si O O O O O Si Si Si O O O O O O O Hf O O Hf Hf O Hf O Hf O O Hf O O O Hf O O Hf O Hf O O Hf O O O O Hf O O O Hf Hf O O O Hf O Hf O Hf O O O Hf O Hf O Hf O O O Hf O O Hf O O Hf O Hf O O O Hf O O O In O O Ba O Ba O In", "tags": "011101101001001000001100111100000101100011010011010001100011010011011000122121121211212112122221111211222212211222212111211221121211122122112122111111111", "positions_angstrom": [[3.617, 1.126, 7.39], [9.67, 0.972, 11.478], [7.61, 1.887, 13.615], [8.344, 0.967, 10.444], [2.63, 7.328, 5.563], [0.767, 3.762, 11.757], [3.066, 1.644, 11.342], [6.095, 4.151, 5.8], [8.773, 6.908, 15.584], [1.507, 3.139, 6.186], [9.418, 0.23, 6.017], [1.581, 8.37, 9.759], [2.141, 4.634, 5.947], [0.182, 6.115, 6.009], [6.007, 3.144, 10.247], [10.441, 2.784, 5.854], [6.279, 2.517, 5.99], [1.749, 6.162, 6.339], [7.219, 9.412, 6.868], [8.988, 1.961, 7.94], [2.588, 0.269, 12.038], [10.307, 2.487, 12.119], [2.459, 2.173, 5.289], [8.832, 9.543, 6.97], [4.909, 4.363, 12.522], [4.016, 8.94, 10.586], [8.264, 5.548, 10.925], [1.916, 8.34, 12.26], [9.32, 8.074, 6.573], [2.61, 7.685, 8.659], [4.846, 8.746, 6.33], [6.202, 2.205, 7.589], [6.778, 5.261, 6.791], [7.248, 7.4, 15.168], [9.443, 6.507, 6.945], [0.142, 1.225, 10.02], [7.077, 3.024, 12.53], [1.699, 2.822, 7.781], [9.465, 6.393, 8.576], [7.808, 2.2, 5.538], [0.694, 8.565, 11.096], [5.576, 6.954, 11.176], [3.26, 8.761, 6.106], [10.2, 7.27, 11.113], [5.09, 1.649, 5.274], [9.194, 1.832, 6.315], [3.029, 1.435, 9.775], [3.284, 9.269, 12.006], [9.324, 9.931, 8.468], [0.228, 4.732, 10.549], [3.969, 6.852, 8.972], [2.619, 8.9, 7.584], [6.53, 4.688, 8.29], [10.376, 9.874, 11.655], [5.614, 3.046, 11.807], [3.077, 2.262, 8.417], [6.088, 8.315, 7.236], [6.265, 6.781, 6.746], [9.63, 5.973, 10.213], [2.27, 3.031, 11.643], [3.602, 1.123, 5.759], [4.556, 1.842, 11.952], [8.343, 5.433, 6.446], [1.749, 6.509, 7.947], [6.655, 6.312, 14.159], [7.034, 8.902, 14.692], [5.746, 3.326, 8.667], [9.327, 0.921, 9.125], [4.974, 7.736, 9.97], [5.972, 8.356, 8.869], [3.092, 10.142, 5.256], [4.138, 3.494, 8.517], [6.535, 1.012, 16.87], [0.344, 7.826, 20.72], [0.393, 9.577, 22.675], [3.891, 9.862, 15.758], [1.759, 9.575, 21.2], [3.876, 4.026, 17.639], [6.601, 7.31, 16.719], [7.008, 2.569, 21.219], [0.354, 7.898, 18.657], [5.596, 0.824, 20.73], [8.002, 2.433, 17.02], [3.796, 1.178, 17.963], [9.599, 4.32, 22.311], [1.784, 7.853, 17.083], [8.452, 9.573, 22.74], [0.069, 4.205, 18.588], [2.739, 2.687, 15.134], [8.119, 4.318, 20.932], [9.612, 6.237, 18.518], [7.008, 6.07, 21.218], [3.194, 9.574, 22.735], [8.453, 6.073, 22.74], [1.758, 2.574, 21.198], [9.275, 4.208, 16.946], [5.81, 7.846, 18.591], [6.46, 2.575, 19.023], [1.381, 4.33, 17.036], [7.011, 9.571, 21.214], [1.603, 9.607, 19.106], [6.842, 9.544, 19.111], [5.638, 2.569, 22.691], [5.592, 4.318, 20.732], [1.758, 6.076, 21.2], [2.874, 7.826, 20.916], [9.313, 2.521, 18.81], [8.122, 7.821, 20.927], [9.598, 7.822, 22.31], [5.546, 4.442, 18.604], [6.747, 4.322, 17.044], [5.593, 7.814, 20.732], [8.452, 2.568, 22.744], [9.6, 0.822, 22.309], [5.638, 6.067, 22.691], [2.811, 9.78, 17.385], [0.342, 4.324, 20.719], [5.64, 0.657, 18.559], [8.743, 0.886, 12.953], [9.416, 1.076, 16.775], [0.395, 2.575, 22.676], [2.58, 2.571, 17.139], [4.438, 9.265, 18.422], [4.341, 4.323, 22.313], [5.637, 9.571, 22.681], [2.744, 5.879, 17.283], [1.594, 6.007, 19.055], [2.876, 0.823, 20.914], [1.44, 0.762, 16.962], [4.341, 7.822, 22.313], [6.911, 6.045, 19.056], [2.914, 5.853, 15.253], [10.437, 0.762, 18.479], [2.872, 4.327, 20.916], [0.394, 6.073, 22.677], [5.42, 10.007, 14.567], [0.347, 0.829, 20.718], [4.342, 0.822, 22.311], [9.651, 9.393, 18.42], [1.424, 2.583, 18.964], [8.125, 0.821, 20.924], [8.149, 5.813, 17.241], [3.195, 2.574, 22.727], [3.195, 6.076, 22.732], [4.389, 9.152, 13.142], [6.731, 5.734, 12.234], [1.128, 4.649, 13.1], [6.224, 1.137, 13.949], [0.243, 1.575, 14.672], [8.227, 2.584, 14.929], [0.672, 6.894, 14.283], [4.422, 6.354, 18.325], [3.16, 4.282, 13.889]]}, "structure_after_r2SCAN": {"cell_angstrom": [10.5, 10.5, 28.0], "elements": "O Si Si O O Si Si O O Si O O O O O O Si Si O O O O O Si O O O O O Si O O Si Si Si O O O O O Si O Si O O Si O Si O O O O O O Si Si Si O Si O Si O O O O O Si Si Si O O O O O O O Hf O O Hf Hf O Hf O Hf O O Hf O O O Hf O O Hf O Hf O O Hf O O O O Hf O O O Hf Hf O O O Hf O Hf O Hf O O O Hf O Hf O Hf O O O Hf O O Hf O O Hf O Hf O O O Hf O O O In O O Ba O Ba O In", "tags": "011101101001001000001100111100000101100011010011010001100011010011011000122121121211212112122221111211222212211222212111211221121211122122112122111111111", "positions_angstrom": [[3.617, 1.126, 7.39], [9.743, 0.84, 11.404], [7.689, 1.539, 13.535], [8.387, 0.928, 10.42], [2.63, 7.328, 5.563], [0.8, 3.62, 11.738], [3.136, 1.492, 11.314], [6.095, 4.151, 5.8], [9.101, 6.348, 15.455], [1.507, 3.139, 6.186], [9.418, 0.23, 6.017], [1.667, 8.364, 9.792], [2.141, 4.634, 5.947], [0.182, 6.115, 6.009], [6.114, 3.051, 10.207], [10.441, 2.784, 5.854], [6.279, 2.517, 5.99], [1.749, 6.162, 6.339], [7.219, 9.412, 6.868], [8.988, 1.961, 7.94], [2.625, 0.162, 12.061], [10.363, 2.329, 12.095], [2.459, 2.173, 5.289], [8.832, 9.543, 6.97], [5.012, 4.132, 12.422], [4.12, 8.889, 10.696], [8.36, 5.419, 10.862], [2.004, 8.244, 12.308], [9.32, 8.074, 6.573], [2.61, 7.685, 8.659], [4.846, 8.746, 6.33], [6.202, 2.205, 7.589], [6.778, 5.261, 6.791], [7.587, 6.881, 15.022], [9.443, 6.507, 6.945], [0.191, 1.148, 9.965], [7.156, 2.72, 12.519], [1.699, 2.822, 7.781], [9.465, 6.393, 8.576], [7.808, 2.2, 5.538], [0.792, 8.455, 11.128], [5.626, 6.842, 11.123], [3.26, 8.761, 6.106], [10.332, 7.136, 11.099], [5.09, 1.649, 5.274], [9.194, 1.832, 6.315], [3.015, 1.391, 9.748], [3.389, 9.191, 12.116], [9.324, 9.931, 8.468], [0.308, 4.601, 10.516], [3.969, 6.852, 8.972], [2.619, 8.9, 7.584], [6.53, 4.688, 8.29], [10.488, 9.778, 11.616], [5.731, 2.817, 11.749], [3.077, 2.262, 8.417], [6.088, 8.315, 7.236], [6.265, 6.781, 6.746], [9.717, 5.876, 10.176], [2.352, 2.88, 11.703], [3.602, 1.123, 5.759], [4.655, 1.629, 11.85], [8.343, 5.433, 6.446], [1.749, 6.509, 7.947], [6.966, 5.8, 14.038], [7.423, 8.381, 14.487], [5.746, 3.326, 8.667], [9.346, 0.914, 9.1], [5.003, 7.696, 9.972], [5.972, 8.356, 8.869], [3.092, 10.142, 5.256], [4.138, 3.494, 8.517], [6.773, 0.193, 16.551], [0.704, 7.092, 20.473], [0.753, 8.844, 22.428], [4.567, 8.694, 15.934], [2.119, 8.842, 20.953], [4.157, 3.306, 17.408], [6.932, 6.727, 16.552], [7.368, 1.835, 20.972], [0.646, 7.188, 18.42], [5.957, 0.09, 20.483], [8.257, 1.758, 16.887], [4.135, 0.466, 17.597], [9.96, 3.586, 22.064], [2.064, 7.154, 16.882], [8.812, 8.839, 22.493], [0.374, 3.491, 18.372], [2.942, 2.112, 14.863], [8.479, 3.585, 20.685], [9.918, 5.534, 18.292], [7.368, 5.336, 20.971], [3.555, 8.84, 22.487], [8.814, 5.339, 22.493], [2.119, 1.841, 20.95], [9.521, 3.498, 16.814], [6.033, 7.184, 18.362], [6.802, 1.826, 18.71], [1.653, 3.619, 16.807], [7.371, 8.837, 20.967], [1.901, 8.891, 18.884], [7.165, 8.83, 18.841], [5.998, 1.835, 22.444], [5.952, 3.585, 20.485], [2.118, 5.342, 20.953], [3.234, 7.092, 20.669], [9.646, 1.794, 18.646], [8.482, 7.087, 20.68], [9.958, 7.088, 22.063], [5.826, 3.767, 18.359], [7.006, 3.674, 16.822], [5.954, 7.081, 20.484], [8.812, 1.835, 22.497], [9.96, 0.089, 22.062], [5.999, 5.334, 22.444], [3.17, 9.062, 17.247], [0.702, 3.59, 20.472], [5.927, -0.086, 18.334], [8.844, 0.614, 12.844], [9.685, 0.421, 16.566], [0.755, 1.841, 22.429], [2.861, 1.868, 16.848], [4.648, 8.635, 18.569], [4.701, 3.589, 22.065], [5.997, 8.838, 22.434], [3.033, 5.159, 17.074], [1.901, 5.289, 18.833], [3.236, 0.09, 20.667], [1.771, 0.007, 16.674], [4.701, 7.088, 22.065], [7.205, 5.369, 18.819], [3.181, 5.299, 15.094], [10.772, 0.052, 18.228], [3.232, 3.594, 20.669], [0.754, 5.339, 22.43], [5.854, 9.542, 14.692], [0.707, 0.095, 20.471], [4.702, 0.088, 22.064], [9.972, 8.696, 18.156], [1.757, 1.843, 18.703], [8.485, 0.088, 20.677], [8.435, 5.151, 17.022], [3.556, 1.84, 22.48], [3.555, 5.342, 22.484], [4.42, 9.111, 13.313], [6.756, 5.523, 12.064], [1.174, 4.464, 13.083], [6.349, 0.724, 13.853], [0.437, 0.999, 14.433], [8.378, 2.102, 14.873], [1.019, 6.655, 14.28], [4.721, 5.634, 18.097], [3.24, 3.809, 13.683]]}, "run_times": ["melt and quench of 2 cells with the learned potential PET-MAD, 64 runs (153 atoms): 2,117 to 4,718 s each on 4 vCPUs (AMD EPYC, Intel Xeon).", "r²SCAN relaxation, 128 runs (153 atoms): 93 to 873 s each on 16 vCPUs (AMD EPYC, Intel Xeon).", "HSE06 single point, 4 runs (153 atoms): 339 to 853 s each on 16 vCPUs (AMD EPYC, Intel Xeon)."]}